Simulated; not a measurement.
{"formula": "PbIBr", "space_group": "Pnma", "property": "point defect", "of": {"defect": "Br vacancy"}, "method": {"name": "HSE06 supercell at one k-point, with the atoms held where r²SCAN+rVV10 left them after a search in PBEsol, and corrected for its size", "program": "VASP 6.6.1, with our DFT code for the band gap and the permittivities, and pydefect 0.10.1 for the correction", "known_error": "Seven anion vacancies' levels were 0.5 eV from measured ones on average."}, "notes": ["Charges from +1 to −3 were calculated, in a supercell of 48 atoms whose images lie 12.4 Å apart. There, at one mean-value k-point, away from Γ, VASP relaxed 14 defect structures with PBEsol, and then, with r²SCAN+rVV10, the best at each charge that the defect held. A relaxation stops, often at its first step in the second functional, once it is predicted to gain under 4 meV more in the first or 8 meV in the second, and that gain is counted. One that runs out of steps may have up to 50 meV left. The size correction (after Kumagai and Oba) uses a static permittivity of 22 to 60 by axis.", "Only the nearest neighbours are listed, so longer bonds may be left out.", "In such a compound of Pb, HSE06's gap may be too wide as well as too narrow, and the levels' depths err with it.", "The remaining notes are on the crystal's structure and ground state.", "Without spin–orbit coupling, the gap in r²SCAN+rVV10 of a halide of Tl or Pb is typically about 10% too narrow.", "With spin–orbit coupling a gap in r²SCAN+rVV10 is usually too narrow, so it needn't be nearer the real one than the gap without."], "caution": "Some of these results are doubtful; see the notes after them.", "values": {"host_band_gap_eV": 3.26, "stable_charges": [1, -1], "further_charges_may_be_stable": true, "transition_levels": [{"charges": "+1/-1", "above_valence_band_eV": 2.44, "below_conduction_band_eV": 0.82}]}, "structure": {"cell": {"a": 8.664, "b": 4.443, "c": 10.485}, "sites": [["Pb", "4c", 0.1639, 0.25, 0.1546], ["I", "4c", 0.0004, 0.25, 0.6708], ["Br", "4c", 0.3428, 0.25, 0.4464]], "relaxed_in": "r²SCAN+rVV10", "starting_structure": "a calculated one from the Materials Project"}, "ground_state": {"method": "r²SCAN+rVV10", "program": "our DFT code", "energy_above_hull_meV_per_atom": 0, "magnetic_order": "none"}, "notes_on_the_results": {"notes": ["VASP then ran HSE06 on six of the defect's structures and on the perfect cell, with the atoms held. Those are the states that were stable in r²SCAN or might become so, and the hybrid hasn't tested any other charge. The valence-band top is the perfect cell's highest level, moved by r²SCAN's step from its k-point to the true top, and the gap of 3.3 eV is HSE06's by our DFT code. These values leave out spin–orbit coupling, which narrows the ground state's gap by 0.75 eV.", "The study in r²SCAN has these doubts. A charge more negative than −1 would be unusual for this defect, and isn't counted. Whether a charge more negative than −1 is stable isn't known, since that turns on an energy that this method can't give. The hybrid ran only on its structures, so a level beside a charge of −3 isn't settled here either.", "As the Fermi level rises through the gap, the defect's charge seems to go from +1 to −1, then −3. (+1/−1) lies 2.44 eV above the valence-band top and 0.82 eV below the conduction-band bottom. It takes more than one electron at once (negative U), and there the charge 0 lies 0.38 eV higher. (−1/−3) isn't settled, and came out 2.87 eV above the valence-band top and 0.39 eV below the conduction-band bottom. It takes more than one electron at once (negative U), and there the charge −2 lies 0.16 eV higher.", "Counting from the valence-band top, the study from r²SCAN+rVV10's energies, in the same gap, has (+1/−1) at 2.35 eV; (−1/−3) at 2.83 eV. Not all of that study's levels are settled.", "At a charge of +1, its 4 nearest Pb (at first 2.98 to 3.43 Å away) move by 0.1 to 0.5 Å outwards. At a charge of −1, its 4 nearest Pb (at first 2.98 to 3.43 Å away) move by up to 0.2 Å outwards and 0.9 Å inwards. At a charge of −3, one Pb atom nearby moves 1.8 Å towards the site, and then has 2 Br at 3.04 to 3.51 Å, 3 Pb at 3.16 to 3.30 Å and 2 I at 3.43 to 3.68 Å, while one other Pb atom moves 1.0 Å towards the site.", "At a charge of −3 the defect has more electrons than its kind usually holds. The extra electrons may be trapped on the host's atoms beside it, and no run shows whether they would be lower if trapped far away."]}, "run_times": {"this_property": ["Our DFT code, r²SCAN single point, 2 runs (12 atoms): 7 s (45 k-points) and 16 s (108 k-points) on 4 vCPUs (AMD EPYC).", "Our DFT code, r²SCAN single point with band energies, 3 runs (12 atoms): from 15 s (45 k-points, bands at 64 k-points) to 43 s (72 k-points, bands at 4 k-points) on 4 vCPUs, summing to 81 s.", "Our DFT code, r²SCAN single point with band energies (12 atoms, 45 k-points, bands at 27 k-points): 3 s on one H100 GPU.", "Our DFT code, HSE06 single point with band energies (12 atoms, 45 k-points, bands at 7 k-points): 3.0 min on 16 vCPUs (Intel Xeon).", "Our DFT code, r²SCAN DFPT Γ-point phonons, permittivity and Born charges with their ground state (12 atoms, 45 k-points, 84-point k-mesh for the density and further k-points of its own for the field's response): 6 s on one H100 GPU.", "Our DFT code, r²SCAN DFPT Γ-point phonons with their ground state (12 atoms, 96 k-points): 46 s on 16 vCPUs (AMD EPYC).", "pydefect, finite-size charge corrections, 26 runs: 2 to 3 s each on 4 vCPUs, summing to 66 s.", "Its runs, timed or not, include those on the perfect crystal, and the semilocal search for the defect's structures."]}}